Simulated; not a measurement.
{"formula": "Ag4GeO5", "space_group": "I4", "property": "refractive index and optical absorption", "method": {"name": "r²SCAN by independent particles, moved to HSE06's gap, without excitons, local fields, phonons or spin–orbit coupling", "program": "dft", "known_error": "In our tests on 54 crystals with direct gaps over 1.2 eV, it missed the refractive index measured below the gap by 3% on average, while Abbe numbers were about a quarter too high, and absorption near the edge was often only half the measured."}, "notes": ["Coordinates of k are in the reciprocal axes of the conventional cell.", "The remaining notes are on the crystal's structure and ground state.", "r²SCAN puts Cu's and Ag's filled d levels too high, so such a compound's gap is typically 0.8 to 1.5 eV too narrow, and can close."], "caution": "Some of these results are doubtful; see the notes after them.", "structure": {"cell": {"a": 6.914, "c": 5.426}, "sites": [["Ag", "8c", 0.0944, 0.3121, 0], ["Ge", "2a", 0, 0, 0.435], ["O", "2a", 0, 0, 0.0993], ["O", "8c", 0.0887, 0.2474, 0.5086]], "relaxed_in": "r²SCAN", "starting_structure": "a calculated one from the Alexandria database"}, "values": {"refractive_index_at_long_wavelengths": 4.38, "electronic_permittivity": 21.5, "refractive_index_at_589_nm": 1.27, "refractive_index_at_589_nm_by_polarisation": {"across c": 0.79, "along c": 2.21}, "birefringence_at_long_wavelengths": 3.231, "birefringence_at_589_nm": 1.416, "abbe_number": null, "onset_of_direct_absorption_at_1_per_μm_eV": 0.71, "onset_above_band_gap_eV": 0.16, "onset_of_direct_absorption_at_10_per_μm_eV": 0.86, "direct_absorption_at_589_nm_per_μm": 39, "efficiency_of_an_ideal_solar_cell_0.5_μm_thick_by_direct_absorption_percent": 15.6}, "ground_state": {"method": "r²SCAN", "program": "dft", "energy_above_hull_meV_per_atom": 80, "magnetic_order": "none"}, "notes_on_the_results": {"notes": ["Every transition is moved up by 0.38 eV, which makes the least direct gap 0.70 eV, as in HSE06. The band gap in HSE06 is 0.55 eV, and without phonons nothing is absorbed between the two.", "The transition across r²SCAN's least direct gap, at a point near k = (0, 0, 0.39), is weak: its Kane energy 2|p|²/m is 0.37 eV, as a mean over polarisations (0.56 across c and 0.00 along c). No transition at that point up to 3.0 eV higher has a mean Kane energy of 1 eV.", "Some polarisation reaches 1 per μm at 0.70 eV, and at 1.02 eV all of them do, a spread of 0.32 eV. By axis, it is first reached at 0.70 eV across c and 1.02 eV along c.", "Up to 8 eV, the mean ε₂, smoothed by 0.1 eV, has peaks of 50 at 1.1 eV and 3.5 at 3.3 eV.", "Light of 589 nm lies above the direct gap, so the index there is the real part of a complex one, which we haven't tested and which can change fast with the wavelength. The mean index doesn't rise from 656 nm to 486, where it is 1.62 and 1.34, so it has no Abbe number.", "The mean indices, the absorption, its onsets and the efficiency are from n and k averaged over the three principal polarisations, whose permittivities are the eigenvalues of the complex tensor. The electronic permittivity is the mean of those eigenvalues in the static limit, and so needn't be the mean index squared. At 589 nm the three polarisations have indices of 0.79, 0.79 and 2.21, and coefficients 4πk/λ of 57, 57 and 3.7 per μm. Where the polarisations differ much, a real film or powder can be far from their mean, depending on its grains' size and orientation. For the first and second polarisations, ε₁ is negative, and a flat face would reflect 69% of the light, so the coefficient says how fast light dies away inside the crystal, and not how much of a beam is absorbed. Strong transitions at lower photon energies push at least one polarisation's ε₁ near or below zero there. Local fields and those transitions' lifetimes would move and weaken that resonance, so the values at this wavelength are only rough.", "Sunlight (AM1.5G) offers 65.1 mA/cm² above the band gap of 0.55 eV, of which a film 500 nm thick on a mirror, with no reflection at its front, absorbs 60.2 by direct transitions. With only the radiative loss of a perfect absorber with that gap, a film's efficiency would be 15.6%. That is as uncertain as the absorption near the edge.", "The shift exceeds the gap that it corrects, so the strength of the absorption near the edge is uncertain.", "Where absorption is strong near so narrow a direct gap, a small error in that gap changes the index greatly, even at long wavelengths. So the index, the permittivity and any birefringence may be far off.", "Spin–orbit coupling, which is left out, narrows the least direct gap by 0.06 eV, and may move the onsets by as much.", "The onsets share the error of HSE06's gap. In our one test on a compound with trivalent Cu, Ag or Au, the mixed-valent AgO, HSE06's gap was a few tenths of an eV narrower than the measured one. But that measurement is probably of its wider, direct gap, so the test may show no error. HSE06 often overstates other metals' gaps between d levels."]}, "run_times": {"this_property": ["HSE06 single point with band energies, 3 runs (10 atoms, 5×5×5 k-mesh): from 15 s (bands at 1 k-point) to 27 s (bands at 7 k-points) on 16 vCPUs (AMD EPYC), summing to 64 s.", "HSE06 single point (10 atoms, 5×5×5 k-mesh): 26 s on 16 vCPUs (AMD EPYC).", "r²SCAN single point with independent-particle optics (10 atoms, 256 k-points, 128-point k-mesh for the optics, 90 bands, k·p interpolation between the k-points): 41 s on 4 vCPUs (AMD EPYC).", "r²SCAN single point with independent-particle optics (10 atoms, 256 k-points, 1 k-point for the optics, 13 empty bands): 21 s on 4 vCPUs (AMD EPYC).", "Together these used 28 vCPU-minutes."]}}